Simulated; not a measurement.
{"step": "Ir(acac)(CO)2* → Ir(CH3C(O)CC(CH3)O)(CO)2* + H*", "covered_by": "acac*, 3 in the cell, or 1.6 a nm²", "abbreviations": {"acac": "acetylacetonate, C5H7O2"}, "face": "Ir(211)", "about": "Part of a network of reactions for the thermal atomic layer deposition of Ir on itself. The slab was cut from the crystal at rev-vdW-DF2's lattice (a = 3.859 Å), and is 8.5 Å thick, with its lowest 50% of atoms held. It has (111) terraces three atoms wide, between (100) steps. In rev-vdW-DF2's tests of this slab with Cl, CO and an adatom, a finer k-mesh than the energies' moved an energy of adsorption by up to 0.008 eV (0.4%), a wider cell (where the site was the same) by 0.009 eV (0.5%), and more held layers by 0.02 eV (1.2%), where the percentages are of those energies' mean size.", "method": "Plane-wave PAW DFT in our DFT code. rev-vdW-DF2 made the structures and vibrations, from starts that learned potentials proposed, and r²SCAN+rVV10, optB88-vdW and RPBE are single points on those structures. optB88-vdW is close kin to rev-vdW-DF2, so their agreement shows little. RPBE has no dispersion, so it binds large fragments too weakly, to the slab and to each other. A star marks what is adsorbed. Energies are electronic, with no zero-point energy unless they say so. PET-MAD ran with D3 dispersion. The slab is Ir120, with its lowest 60 atoms held, in a cell of 1.82 nm² by 27.5 Å, with a dipole correction. Its k-mesh is 2×2 shifted for structures and 2×2 shifted for energies, which are extrapolated from a Gaussian smearing of 0.2 eV. Each energy had a search for lower electronic states. rev-vdW-DF2's also tested for a magnet, and the other methods have spin only where it found one. In a bond or a structure the slab's atoms are marked (s) and the layer's (l), and z is from the slab's highest atom under the layer alone. Atoms count as bonded within 1.22 times the sum of their covalent radii plus 0.1 Å, and hollows of different stacking aren't told apart. Wavenumbers are with the slab held still, so by the reduced mass the stretch of a bond to one of its atoms is too low, by up to about half where that atom is much the lighter. The layer is held still too, so the stretch of a heavy atom's bond to one of its light atoms can be several times too low. The layer's copies are spectators, and whatever the equation names is added to them. Every structure has that same count, which stay whole on the slab but are arranged anew, and its energy is taken against the layer alone, as its own search arranged it, which needn't be the lowest way. What is added can squeeze the spectators into the rest of a small cell, which can cost more than on a wide face at this coverage. Only a metal atom that is added, bare or in a complex, may bond to spectators, and not if one of its ligands is their like. Any other bond to one counts as another species, and so as another step. Whether such a layer would form, or last at a process's temperature, isn't tested here. Each reactant and product is at its lowest found, in a cell of its own with the whole layer. But Ir(acac)(CO)2* was sought by landing the free molecule, so a lower form may lie behind a barrier. A path may pass through such a form, and the values still count from the given one.", "the_layer_alone_in_rev-vdW-DF2": {"copies_by_their_bonds": {"C to 1 Ir (×2); O to 1 Ir (×2)": 2, "C to 1 Ir (×3); O to 1 Ir (×2)": 1}}, "search": "The learned potential PET-MAD began 18 scans and 40 guesses with the bonds half made, tried tops in 112 further arrangements of the spectators, and refined the lowest. DFT tried 3 of its lowest paths, and a lower one may exist. Moves between sites, of the spectators too, are taken to be faster than the step.", "known_errors": ["Against 15 barriers of small molecules on Ru, Rh, Ir and NiAl, derived from measurements (three are those of functionals that match molecular beams, one of them RPBE), the mean absolute error was 0.41 eV (46% of the mean size) in rev-vdW-DF2, 0.50 (55%) in r²SCAN+rVV10, 0.35 (39%) in optB88-vdW and 0.16 (18%) in RPBE. On average rev-vdW-DF2 put the 7 from the gas 0.56 eV (77%) too low, the 5 splittings on the surface 0.29 eV (31%) too low and the 3 recombinations 0.28 eV (22%) too high. In rev-vdW-DF2, 29 differences between them of over 0.2 eV (0.87 on average) were 58% off, and 86% had the right sign. So rev-vdW-DF2 missed our pass mark (0.2 eV and 25%, with differences under 50% off and 85% right in sign). RPBE met it. Trends between faces are barely tested. No measured case had a halogen, a precursor or a large ligand, or was on Mo or a silicide.", "In all 26 whole reactions that were checked against tabulated enthalpies (of metal halides, carbonyls and RuO₄), all four methods put the way from the gaseous precursor to the film too far uphill, by a mean 1.6 to 1.9 eV a molecule (47% to 57% of the mean size). Their spread doesn't show this error, and how it's shared among the steps is unknown.", "That check is of clean faces. Among spectators only two values were checked, water's binding among O on Ru and CO's barrier to burning among O on Rh (with 0.44 of a layer, against the measured 0.5), and the mean absolute error was 0.18 eV (20% of the mean size) in rev-vdW-DF2, 0.33 (37%) in r²SCAN+rVV10, 0.18 (21%) in optB88-vdW and 0.27 (30%) in RPBE. These are too few for a pass.", "A lower arrangement may exist. A fragment that is no step's reactant has seldom had such a start.", "Of 161 random states and tops on covered faces, a search twice as long from another seed found one lower by over 0.1 eV for 29 (18%), by 1.12 eV at most, and only a higher one for 25. It found one for 1 of the 2 that had none.", "In 14 random cases with no spin in the narrower cells, VASP's r²SCAN+rVV10 gave the saddles' heights over their two ends within 0.008 eV of this program's on average (1.0% of their mean size), and 0.04 eV at worst."], "outcome": "The top is a saddle that was converged on DFT's forces, with a negative curvature along its mode. DFT relaxations from its two sides gave the structures before and after it. Those could stop at 0.05 eV/Å, so either may be a shelf and no true minimum.", "top_above_the_reactants_eV": {"covered": {"rev-vdW-DF2": 0.43, "r²SCAN+rVV10": 0.43, "optB88-vdW": 0.53, "RPBE": 0.18, "range": "0.35 eV, 89% of their mean size (0.10 eV without RPBE)"}, "clean": {"rev-vdW-DF2": 1.04, "r²SCAN+rVV10": 1.1, "optB88-vdW": 1.12, "RPBE": 0.93}}, "top_above_the_free_molecule_eV": {"covered": {"rev-vdW-DF2": -2.99, "r²SCAN+rVV10": -3.65, "optB88-vdW": -2.94, "RPBE": -0.34, "range": "3.31 eV, 133% of their mean size (0.71 eV without RPBE)", "signs": "agree"}, "clean": {"rev-vdW-DF2": -3.32, "r²SCAN+rVV10": -3.99, "optB88-vdW": -3.12, "RPBE": -1.04}}, "rise_of_the_top_from_the_clean_face_eV": {"rev-vdW-DF2": 0.33, "r²SCAN+rVV10": 0.35, "optB88-vdW": 0.19, "RPBE": 0.7, "range": "0.51 eV, 130% of their mean size (0.16 eV without RPBE)", "signs": "agree"}, "entrance": "PET-MAD pressed the molecule through the layer onto the slab and lifted it off in several ways, and DFT relaxed only the highest point of the lowest one or two, with the height of its centre held and springs that keep its bonds from stretching far, which can raise it. A point whose layer then moved by over 0.8 Å is passed over, so the easiest way in may be lower. It lay 4.1 Å from the slab, and at -0.42 eV against the free molecule in rev-vdW-DF2. So no clear barrier over the gas was seen, but the potential may hide one further in. The layer moved by up to 0.4 Å in that relaxation, so a point further in may lie higher.", "rates": {"about": "By transition-state theory, at kT/h over the highest in free energy of the top and the two sides, with no tunnelling, diffusion or count of equivalent paths. Where two fragments meet, a constant is per site, and is to be multiplied by both coverages. The adsorbate's atoms vibrate harmonically on a rigid slab, with imaginary modes and those under 50 cm⁻¹ raised to that, which understates the entropy of what is loosely bound. They leave out the layer's own vibrations and the entropy of its arrangements. The products apart have no energy here, so no rise to them is counted.", "°C": [200, 300, 400], "forward": {"rev-vdW-DF2_zero_point_change_to_the_top_eV": -0.16, "rev-vdW-DF2_prefactor_over_the_top_at_300_°C_per_s": "1.9e+13", "log10_rate_constant_per_s": {"rev-vdW-DF2": [10.4, 11.0, 11.4], "r²SCAN+rVV10": [10.4, 11.0, 11.4], "optB88-vdW": [9.3, 10.1, 10.6], "RPBE": [13.0, 13.1, 13.1], "range": [3.7, 3.0, 2.5], "range_without_RPBE": [1.1, 0.9, 0.8]}}, "from_the_gas": {"about": "Of an ideal gas that is trapped at every collision, and then either leaves or takes this step, on 15 sites a nm². It assumes a free way to where the path begins, which may be a ready hole in the layer, so the real chance may be orders of magnitude lower.", "collisions_per_site_and_s_at_10_Pa": [4300.0, 3900.0, 3600.0], "log10_chance_per_collision_if_the_way_in_is_free": {"rev-vdW-DF2": [0.0, 0.0, 0.0], "r²SCAN+rVV10": [0.0, 0.0, 0.0], "optB88-vdW": [0.0, 0.0, 0.0], "RPBE": [-0.7, -1.4, -1.9], "range": [0.7, 1.4, 1.9], "range_without_RPBE": [0.0, 0.0, 0.0]}}}, "in_rev-vdW-DF2": {"apart": {"Ir(acac)(CO)2*": "Ir to 5 Ir; O to 1 Ir; C to 1 Ir (×2)", "H*": "H to 2 Ir"}, "along_the_path": {"before": {"eV_against_the_top_on_the_structures_mesh": -0.28, "parting_C8–H9_Å": 1.16, "bonded": "Ir to 5 Ir; C to 1 Ir (×2); H to 1 Ir"}, "top": {"eV_against_the_top_on_the_structures_mesh": 0.0, "parting_C8–H9_Å": 1.58, "bonded": "Ir to 5 Ir; C to 2 Ir; H to 1 Ir; C to 1 Ir"}, "after": {"eV_against_the_top_on_the_structures_mesh": -0.47, "parting_C8–H9_Å": 2.97, "bonded": "Ir to 5 Ir; C to 2 Ir; H to 3 Ir; C to 1 Ir"}}, "at_the_top": {"bonds_to_the_slab_Å": {"Ir1–Ir(s)": [2.67, 2.73, 2.74, 2.77, 2.8], "C8–Ir(s)": [2.1, 2.21], "H9–Ir(s)": [1.63], "C16–Ir(s)": [1.98]}, "own_bonds_Å": {"C2–C6": 1.51, "C6–O7": 1.22, "C6–C8": 1.54, "C8–C10": 1.48, "C10–C11": 1.5, "Ir1–O15": 2.22, "C10–O15": 1.26, "Ir1–C16": 2.11, "C16–O17": 1.19, "Ir1–C18": 1.86, "C18–O19": 1.16}, "bader_charge_e": -0.48, "bader_charges_e": {"Ir1": 0.45, "C2": -0.01, "C6": 0.98, "O7": -1.1, "C8": -0.26, "C10": 0.84, "C11": 0.01, "O15": -1.08, "C16": 0.77, "O17": -1.12, "C18": 0.92, "O19": -1.13}, "work_function_eV": {"the_layer_alone": 4.23, "with_it": 4.22}, "wavenumbers_cm-1": "761i 44 67 71 77 83 92 101 106 119 121 134 157 176 206 209 248 260 313 320 353 404 426 466 477 492 513 517 561 608 631 663 782 860 951 978 994 1003 1125 1177 1323 1328 1398 1404 1408 1411 1462 1658 1734 1933 2054 2922 2926 2986 2986 3062 3067", "to_the_nearest_spectators_Å": ["H3–H(l) 2.24", "O17–H(l) 2.36", "O19–H(l) 3.04"], "structure_Å": "Ir1 0.00 0.00 0.84; C2 -4.32 1.49 3.02; H3 -4.79 1.11 2.10; H4 -3.75 0.65 3.46; H5 -5.08 1.82 3.75; C6 -3.36 2.63 2.76; O7 -3.31 3.60 3.51; C8 -2.36 2.46 1.61; H9 -2.59 0.90 1.62; C10 -0.97 2.75 2.03; C11 -0.62 4.11 2.59; H12 -0.44 4.01 3.67; H13 0.30 4.45 2.10; H14 -1.42 4.84 2.43; O15 -0.04 1.90 1.99; C16 -1.37 -1.26 1.83; O17 -1.57 -1.52 2.98; C18 1.33 -0.77 1.90; O19 2.06 -1.26 2.66; Ir(s) 0.35 -1.30 -1.47; Ir(s) -0.19 1.42 -1.48; Ir(s) 2.22 0.49 -0.79; Ir(s) -2.43 0.94 0.00; Ir(s) -1.97 -1.75 0.01; Ir(s) -3.03 3.57 -0.04; H(l) -6.67 2.27 1.70; H(l) -2.10 -3.78 2.59; H(l) 2.99 -3.91 3.82"}}, "run_times": ["a search for a fragment's layers with the learned potential PET-MAD (260 atoms): 10,130 s on 16 vCPUs (AMD EPYC).", "anneals by molecular dynamics, and relaxations with a learned potential, and not DFT (162 atoms): 131 s on one shared H100.", "relaxations with a learned potential, and not DFT (162 atoms): 2 s on one shared H100.", "rev-vdW-DF2 relaxation of a slab in our DFT code, 5 runs (162 atoms): 777 to 1,694 s each on 16 vCPUs (AMD EPYC).", "rev-vdW-DF2 single point on a slab in our DFT code, with a search for lower electronic states, 4 runs (162 to 181 atoms): 196 to 1,807 s each on 16 vCPUs (AMD EPYC, Intel Xeon).", "a search for a fragment's poses with the learned potential PET-MAD (139 atoms): 2,344 s on 16 vCPUs (Intel Xeon).", "a search for a step's saddles with the learned potential PET-MAD, 2 runs (139 to 181 atoms): 2,464 to 3,712 s each on 16 vCPUs (AMD EPYC, Intel Xeon).", "a search for a fragment's poses among spectators with the learned potential PET-MAD (181 atoms): 4,509 s on 16 vCPUs (Intel Xeon).", "rev-vdW-DF2 search for a saddle and its ends in our DFT code, with the learned potential PET-MAD choosing the steps (181 atoms): 10,137 s on 16 vCPUs (Intel Xeon).", "r²SCAN+rVV10 single point on a slab in our DFT code, with a search for lower electronic states, 2 runs (162 to 181 atoms): 373 to 525 s each on 16 vCPUs (AMD EPYC, Intel Xeon).", "optB88-vdW single point on a slab in our DFT code, with a search for lower electronic states, 2 runs (162 to 181 atoms): 153 to 160 s each on 16 vCPUs (AMD EPYC).", "RPBE single point on a slab in our DFT code, with a search for lower electronic states, 2 runs (162 to 181 atoms): 88 s each on 16 vCPUs (AMD EPYC).", "rev-vdW-DF2 force constants of an adsorbate by finite differences in our DFT code, 4 runs (181 atoms): 1,427 to 4,352 s each on 16 vCPUs (AMD EPYC, Intel Xeon)."]}